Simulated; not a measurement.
{"formula": "AlV2O4", "space_group": "I4_1/amd", "property": "Raman spectrum", "method": {"name": "harmonic modes at Γ, from force constants by displacements in r²SCAN+U", "program": "The DFT code, with our own scripts for the modes and their symmetries", "known_error": "In our tests on 8 metals, half of 23 measured Raman lines were met within 2.1%, but three were 13 to 15% off; none of those crystals had an imaginary mode at Γ."}, "notes": ["Only a few kinds of bond are examined in naming a mode's motion, so it may also stretch others.", "The lines' areas aren't calculated.", "Scattering by magnons is left out.", "The k-points can move a metal's low modes far: in our tests a denser mesh raised one by half in one metal, and made a large imaginary one real in another.", "Wavevectors q are in the reciprocal axes of the conventional cell.", "The remaining notes are on the crystal's structure and ground state.", "r²SCAN+U can choose the wrong magnetic order, or give one to a crystal that really has none."], "caution": "Some of these results are doubtful; see the notes after them.", "values": {"lines_allowed_by_symmetry": 10, "strongest_line_cm-1": null, "strongest_line_percent_of_area": null, "strongest_line_efficiency_1e-9_per_cm_per_sr": null, "total_efficiency_1e-9_per_cm_per_sr": null, "lines": [{"frequency_cm-1": 275, "symmetry": "Eg", "kinetic_energy_and_motion": "O 68%, Al 32%; shifts AlO₄ groups"}, {"frequency_cm-1": 319, "symmetry": "B1g", "kinetic_energy_and_motion": "Al 54%, O 46%; shifts AlO₄ groups"}, {"frequency_cm-1": 378, "symmetry": "Eg", "kinetic_energy_and_motion": "O 87%; turns AlO₄ groups"}, {"frequency_cm-1": 397, "symmetry": "B2g", "kinetic_energy_and_motion": "O 100%; bends AlO₄ groups"}, {"frequency_cm-1": 408, "symmetry": "A1g", "kinetic_energy_and_motion": "O 100%; bends AlO₄ groups"}, {"frequency_cm-1": 443, "symmetry": "Eg", "kinetic_energy_and_motion": "O 80%, Al 20%; bends AlO₄ groups"}, {"frequency_cm-1": 532, "symmetry": "B1g", "kinetic_energy_and_motion": "O 86%; bends AlO₄ groups"}, {"frequency_cm-1": 698, "symmetry": "B1g", "kinetic_energy_and_motion": "O 68%, Al 32%; stretches Al–O antisymmetrically"}, {"frequency_cm-1": 699, "symmetry": "Eg", "kinetic_energy_and_motion": "O 66%, Al 34%; stretches Al–O antisymmetrically"}, {"frequency_cm-1": 759, "symmetry": "A1g", "kinetic_energy_and_motion": "O 100%; stretches Al–O symmetrically"}], "optical_modes_by_where_symmetry_allows_them": {"Raman": "2A1g + 3B1g + B2g + 4Eg", "infrared": "4A2u + 6Eu", "neither Raman nor infrared": "2A1u + A2g + 2B1u + 4B2u"}}, "structure": {"origin_choice": 2, "cell": {"a": 5.807, "c": 8.381}, "sites": [["Al", "4a", 0, 0.75, 0.125], ["V", "8d", 0, 0, 0.5], ["O", "16h", 0, -0.0014, 0.2494]], "relaxed_in": "r²SCAN+U (U = 1 eV on V)", "starting_structure": "a calculated one from the Materials Project"}, "ground_state": {"method": "r²SCAN+U", "program": "dft", "energy_above_hull_meV_per_atom": 0, "magnetic_order": "antiferromagnetic"}, "notes_on_the_results": {"notes": ["In r²SCAN+U the crystal has no gap, so any laser would be in resonance.", "An imaginary frequency means that in r²SCAN+U the crystal would distort along that vibration. Moving the atoms along the vibration at 254i cm⁻¹ would lower the space group to I4_1md.", "An imaginary mode, A2u at 254i cm⁻¹, isn't Raman-active, and so isn't among the lines.", "Its harmonic spectrum, by frozen waves, has a mode of 275i cm⁻¹ at q = (1/2, 0, 1/2), so the crystal may distort at 0 K, and all of this is for the undistorted structure. r²SCAN can invent an imaginary mode in a magnetic metal: in our test it gave a stable ferromagnet (hcp Co) a large one, in two programs.", "The remaining notes are on the crystal's structure and ground state.", "The crystal comes out as a metal with its U, which suits insulators: a U favours moments, and an order of charges or orbitals that would open a gap can be missed."]}, "run_times": {"this_property": ["r²SCAN+U finite-difference Γ-point phonons with their ground state (14 atoms, 600 k-points, spin-polarised): 15 min on 16 vCPUs (AMD EPYC)."]}}